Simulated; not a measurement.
{"formula": "Sr2Ag2SeSF2", "space_group": "P4mm", "property": "elastic stiffness", "method": {"name": "r²SCAN, from the stresses under strains of about 1% with the atoms relaxed, at 0 K", "program": "dft", "known_error": "In our tests of r²SCAN on semiconductors and insulators without moments, the bulk modulus was typically 6% from the measured one (167 crystals), and the shear modulus 4%, mostly too high (57)."}, "notes": ["The constants are the independent ones, in Voigt's notation, with x along a and y in the plane of a and b.", "The first three moduli are a polycrystal's, as Hill's means of Reuss's and Voigt's bounds, and they give the sound speeds and the Debye temperature. The hydrostatic bulk modulus is a single crystal's, in the limit of zero pressure. The minimum conductivity is Cahill's estimate of what vibrations alone would carry in the same solid fully disordered, at high temperature, and isn't the crystal's.", "An elastically stable crystal can still have unstable vibrations.", "The remaining notes are on the crystal's structure and ground state.", "r²SCAN puts Cu's and Ag's filled d levels too high, so such a compound's gap is typically 0.6 to 1.1 eV too narrow, and can close."], "values": {"bulk_modulus_GPa": 61.8, "shear_modulus_GPa": 30.2, "young_modulus_GPa": 77.8, "poisson_ratio": 0.29, "elastically_stable": true, "elastic_constants_GPa": {"C11": 116, "C12": 35.5, "C13": 45.5, "C33": 77.9, "C44": 33.0, "C66": 27.8}, "density_g_per_cm3": 5.75, "hydrostatic_bulk_modulus_GPa": 61.1, "bulk_modulus_bounds_GPa": [61.1, 62.5], "shear_modulus_bounds_GPa": [29.3, 31.0], "universal_anisotropy_index": 0.3, "bulk_over_shear_modulus": 2.05, "young_moduli_along_x_y_z_GPa": [88.4, 88.4, 50.6], "linear_compressibilities_along_x_y_z_per_TPa": [4.23, 4.23, 7.89], "longitudinal_sound_speed_km_per_s": 4.21, "transverse_sound_speed_km_per_s": 2.29, "mean_sound_speed_km_per_s": 2.56, "debye_temperature_K": 283, "minimum_lattice_thermal_conductivity_W_per_m_K": 0.68}, "structure": {"cell": {"a": 4.113, "c": 9.226}, "sites": [["Ag", "2c", 0.5, 0, 0], ["Sr", "1a", 0, 0, 0.3355], ["Sr", "1b", 0.5, 0.5, 0.6381], ["Se", "1a", 0, 0, 0.7975], ["S", "1b", 0.5, 0.5, 0.1881], ["F", "2c", 0.5, 0, 0.4876]], "relaxed_in": "r²SCAN", "starting_structure": "a calculated one from the Open Quantum Materials Database"}, "ground_state": {"method": "r²SCAN", "program": "dft", "energy_above_hull_meV_per_atom": 1, "magnetic_order": "none"}, "run_times": {"this_property": ["r²SCAN relaxation in a fixed cell for the elastic constants, 2 runs (8 atoms, 128 k-points, 4 steps): 12 to 15 s each on 16 vCPUs (AMD EPYC).", "r²SCAN relaxation in a fixed cell for the elastic constants, 2 runs (8 atoms, 128 k-points, 3 steps): 27 to 29 s each on 4 vCPUs (AMD EPYC).", "Together these used 11 vCPU-minutes."]}}